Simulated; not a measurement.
{"series": "Ions by the loss of CO from MoClₙ(CO)3, in the gas", "what_changes": "the number of Cl ligands, n", "about": "These values are gathered from the members' own records, and the series may have further members that aren't given here. A pair of members is compared in the methods that have both. The methods disagree on it if two put it in opposite orders, each by more than any stated margin, and it's otherwise too close to tell if one is within that margin. Signs are counted likewise. A percentage is null where the mean size is within the margin. Agreement between methods doesn't show that they're right.", "quantities": [{"quantity": "the threshold at 0 K of dissociative ionisation, in eV", "methods_and_checks": ["A threshold is the least energy that an electron has to bring for the parts at rest, with no barrier or resonance calculated, and a negative one means that the step gives out energy. Single points in PySCF, in a triple-zeta basis with diffuse functions (quadruple zeta for CCSD(T)), on ωB97X-D3(BJ) structures, with a shared spin–orbit shift and, unless the value is vertical, zero-point energy. A member may never have been made. Each ion has the lowest form that any start reached. Other isomers weren't searched for, and may lie lower. The check that follows covers only the members that are marked as within it. On 16 measured thresholds of dissociative ionisation (of halomethanes, three hydrides and three carbonyls), ωB97M-V is off by a mean of 0.25 eV (2.1%), which passes the limit of 3% that was set beforehand, as do its trends."], "members": [{"member": "e⁻ + Mo(CO)3 → Mo(CO)2⁺ + CO + 2 e⁻", "note": "ωB97M-V is 0.38 eV from CCSD(T) for this value, so the main value is unsure. CCSD(T) is unsure, since its triples move it by 1.11 eV for this value.", "ωB97M-V": 8.99, "PBE0-D3(BJ)": 9.77, "r²SCAN-D4": 10.12, "B2GP-PLYP-D3(BJ)": 9.89, "CCSD(T)": 9.37}, {"member": "e⁻ + MoCl(CO)3 → MoCl(CO)2⁺ + CO + 2 e⁻", "note": "The quintet of MoCl(CO)2⁺ lies too close to its triplet to be sure of its spin.", "ωB97M-V": 9.47, "PBE0-D3(BJ)": 9.91, "r²SCAN-D4": 10.06, "B2GP-PLYP-D3(BJ)": 9.99, "CCSD(T)": 9.77}, {"member": "e⁻ + MoCl2(CO)3 → MoCl2(CO)2⁺ + CO + 2 e⁻", "note": "The methods disagree on the spin of MoCl2(CO)3: the triplet is lower in ωB97M-V, by up to 0.08 eV. The relaxed MoCl2(CO)3 is taken as the singlet in every method. ωB97M-V lies 0.37 eV outside the other functionals' range for this value, so the main value is unsure. In smaller compounds of transition metals where it did so, CCSD(T) usually lay towards the others.", "ωB97M-V": 9.06, "PBE0-D3(BJ)": 9.47, "r²SCAN-D4": 9.52, "B2GP-PLYP-D3(BJ)": 9.44}], "agreement": {"margin": 0.05, "all methods": {"on_each_member's_sign": {"agree": 3, "disagree": 0}, "on_each_pair's_order": {"agree": 1, "disagree": 2}}, "PBE0-D3(BJ) against ωB97M-V": {"on_each_member's_sign": {"agree": 3, "disagree": 0}, "on_each_pair's_order": {"agree": 2, "disagree": 1}, "mean_difference": 0.543, "mean_absolute_difference_as_percent_of_the_mean_size": 5.9, "mean_absolute_difference_in_changes_between_members_as_percent_of_their_mean_size": 77.1}, "r²SCAN-D4 against ωB97M-V": {"on_each_member's_sign": {"agree": 3, "disagree": 0}, "on_each_pair's_order": {"agree": 1, "disagree": 2}, "mean_difference": 0.727, "mean_absolute_difference_as_percent_of_the_mean_size": 7.9, "mean_absolute_difference_in_changes_between_members_as_percent_of_their_mean_size": 139.6}, "B2GP-PLYP-D3(BJ) against ωB97M-V": {"on_each_member's_sign": {"agree": 3, "disagree": 0}, "on_each_pair's_order": {"agree": 2, "disagree": 1}, "mean_difference": 0.6, "mean_absolute_difference_as_percent_of_the_mean_size": 6.5, "mean_absolute_difference_in_changes_between_members_as_percent_of_their_mean_size": 108.3}, "CCSD(T) against ωB97M-V": {"on_each_member's_sign": {"agree": 2, "disagree": 0}, "on_each_pair's_order": {"agree": 1, "disagree": 0}, "mean_difference": 0.34, "mean_absolute_difference_as_percent_of_the_mean_size": 3.7, "mean_absolute_difference_in_changes_between_members_as_percent_of_their_mean_size": 16.7}}}, {"quantity": "the threshold at 0 K of dissociative attachment, with the electron on what remains, in eV", "methods_and_checks": ["A threshold is the least energy that an electron has to bring for the parts at rest, with no barrier or resonance calculated, and a negative one means that the step gives out energy. Single points in PySCF, in a triple-zeta basis with diffuse functions (quadruple zeta for CCSD(T)), on ωB97X-D3(BJ) structures, with a shared spin–orbit shift and, unless the value is vertical, zero-point energy. A member may never have been made. Each ion has the lowest form that any start reached. Other isomers weren't searched for, and may lie lower. Thresholds of attachment aren't checked against measurements."], "members": [{"member": "e⁻ + Mo(CO)3 → Mo(CO)2⁻ + CO", "ωB97M-V": 1.28, "PBE0-D3(BJ)": 1.43, "r²SCAN-D4": 1.41, "B2GP-PLYP-D3(BJ)": 1.42, "CCSD(T)": 1.1}, {"member": "e⁻ + MoCl(CO)3 → MoCl(CO)2⁻ + CO", "ωB97M-V": -0.6, "PBE0-D3(BJ)": -0.45, "r²SCAN-D4": -0.39, "B2GP-PLYP-D3(BJ)": -0.58, "CCSD(T)": -0.72}, {"member": "e⁻ + MoCl2(CO)3 → MoCl2(CO)2⁻ + CO", "note": "The methods disagree on the spin of MoCl2(CO)3: the triplet is lower in ωB97M-V, by up to 0.08 eV. The relaxed MoCl2(CO)3 is taken as the singlet in every method.", "ωB97M-V": -1.97, "PBE0-D3(BJ)": -1.8, "r²SCAN-D4": -1.77, "B2GP-PLYP-D3(BJ)": -1.94}], "agreement": {"margin": 0.05, "all methods": {"on_each_member's_sign": {"agree": 3, "disagree": 0}, "on_each_pair's_order": {"agree": 3, "disagree": 0}}, "PBE0-D3(BJ) against ωB97M-V": {"on_each_member's_sign": {"agree": 3, "disagree": 0}, "on_each_pair's_order": {"agree": 3, "disagree": 0}, "mean_difference": 0.157, "mean_absolute_difference_as_percent_of_the_mean_size": 12.2, "mean_absolute_difference_in_changes_between_members_as_percent_of_their_mean_size": 0.6}, "r²SCAN-D4 against ωB97M-V": {"on_each_member's_sign": {"agree": 3, "disagree": 0}, "on_each_pair's_order": {"agree": 3, "disagree": 0}, "mean_difference": 0.18, "mean_absolute_difference_as_percent_of_the_mean_size": 14.0, "mean_absolute_difference_in_changes_between_members_as_percent_of_their_mean_size": 2.5}, "B2GP-PLYP-D3(BJ) against ωB97M-V": {"on_each_member's_sign": {"agree": 3, "disagree": 0}, "on_each_pair's_order": {"agree": 3, "disagree": 0}, "mean_difference": 0.0633, "mean_absolute_difference_as_percent_of_the_mean_size": 4.9, "mean_absolute_difference_in_changes_between_members_as_percent_of_their_mean_size": 3.7}, "CCSD(T) against ωB97M-V": {"on_each_member's_sign": {"agree": 2, "disagree": 0}, "on_each_pair's_order": {"agree": 1, "disagree": 0}, "mean_difference": -0.15, "mean_absolute_difference_as_percent_of_the_mean_size": 16.0, "mean_absolute_difference_in_changes_between_members_as_percent_of_their_mean_size": 3.2}}}]}